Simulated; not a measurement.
{"formula": "YCu2In", "space_group": "Fm-3m", "property": "phonon-limited electrical resistivity", "method": {"name": "Harmonic phonons and their coupling to the electrons by linear response in r²SCAN, without spin–orbit coupling, and then the Boltzmann equation, whose result our own script scales to the converged plasma energy", "program": "dft", "known_error": "In our tests it gave 0.35 to 1.6 times the measured resistivities of 37 compounds, and typically 0.85 times."}, "notes": ["The mesh of phonons stands for a supercell 14 Å wide. The electrons' smearing of 0.4 eV, with which the phonons were calculated, can hide a weak charge-density wave. For the sums over the Fermi surface, the phonons and their coupling were interpolated onto a much denser mesh.", "The wire is a square one along an edge of the cubic cell, whose walls scatter every electron diffusely. Wires in other directions may differ: in our two tests on cubic metals, they gave up to 7% more in NiAl, and about twice as much in ReO₃.", "In our tests on 20 superconductors, λ in r²SCAN was typically 1.5 times the value inferred from experiment."], "caution": "Some of these results are doubtful; see the notes after them.", "structure": {"cell": {"a": 6.596}, "sites": [["Y", "4a", 0, 0, 0], ["Cu", "8c", 0.25, 0.25, 0.25], ["In", "4b", 0.5, 0.5, 0.5]], "relaxed_in": "r²SCAN", "starting_structure": "a measured one from the Crystallography Open Database"}, "values": {"resistivity_300K_microohm_cm": 17, "resistivity_rise_300K_percent_per_K": 0.35, "resistivity_77K_microohm_cm": 3.4, "resistivity_of_8nm_wire_along_best_of_three_axes_300K_microohm_cm": 30, "current_weighted_mean_free_path_300K_nm": 9.1, "drude_lifetime_300K_fs": 11, "electronic_thermal_conductivity_by_wiedemann_franz_300K_W_per_m_K": 43, "plasma_energy_eV": 5.0, "root_mean_square_fermi_speed_1e6_m_per_s": 0.7, "states_of_both_spins_at_fermi_level_per_eV_per_atom": 0.35, "electron_phonon_coupling_lambda": 0.36, "transport_electron_phonon_coupling": 0.38, "phonon_energy_below_which_half_of_the_transport_coupling_lies_meV": 10, "phonon_energy_below_which_half_of_the_resistivity_at_77K_lies_meV": 8.8}, "ground_state": {"method": "r²SCAN", "program": "dft", "energy_above_hull_meV_per_atom": 42, "magnetic_order": "none"}, "notes_on_the_results": {"notes": ["In μΩ cm, the resistivity is 1207 times the transport coupling, λ_tr, over the square of the plasma energy in eV, times 0.98 for how fully 300 K excites the phonons, and times 0.97 for the rest: the current favours the states that scatter least, and the bands change within kT of the Fermi level. The rise with temperature and the value at 77 K are by Ziman's formula, which at 77 K lay 10 to 80% above the full Boltzmann equation in our tests.", "The mean free path isn't scaled to the converged plasma energy, and its convergence with the mesh for the Fermi surface wasn't checked. With an eighth of the points on the mesh for the Fermi surface, the resistivity comes out within 1%, and the wire's differs by under 1%. The full mesh's density of states is within 3% of the converged one. The phonons' own mesh wasn't refined. The phonons were calculated directly at none of the wavevectors that would double the primitive cell, so an instability there could be missed."]}, "run_times": {"this_property": ["r²SCAN single point (4 atoms, 5×5×5 k-mesh): 5 s on 4 vCPUs (AMD EPYC).", "r²SCAN relaxation, 2 runs (4 atoms): 7 s (8×8×8 k-mesh, 3 steps) and 11 s (14×14×14 k-mesh, 2 steps) on 4 vCPUs (AMD EPYC).", "r²SCAN DFPT electron–phonon coupling with its ground state, Boltzmann resistivity and Eliashberg equations (4 atoms, 9×9×9 k-mesh, 3×3×3 q-mesh, 22×22×22 fine k- and q-mesh): 9.4 min on 16 vCPUs (AMD EPYC).", "Together these used 2.5 vCPU-hours."]}}